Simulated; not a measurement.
{"material": "amorphous In₅₃Al₃₀Ga₁₁Si₆ oxide", "nominal_atomic_percent": {"Al": 11.86, "Ga": 4.35, "In": 20.95, "O": 60.47, "Si": 2.37}, "how_its_cells_were_made": "The learned potential PET-MAD-S 1.6 cooled 6 melts of about 102 atoms (starting temperature 3300 to 3700 K) at 73 to 80 K/ps, with its pressure corrected to DFT's, to 45% of their starting temperature, and then to 300 K in a few ps. VASP, in r²SCAN+rVV10 without spin, then relaxed each glass's atoms and volume at 0 K. Springs kept the hot anions from pairing. So fast a quench leaves more disorder than a real glass has, and the composition may really crystallise or unmix.", "cell": "Number 4 of 6. One cell's values scatter about the glass's.", "atoms_in_the_cell": {"Al": 12, "Ga": 4, "In": 22, "O": 63, "Si": 3}, "structure": {"method": "A learned potential's quench, last relaxed in r²SCAN+rVV10 by our DFT code.", "cubic_cell_side_angstrom": 10.853, "positions_angstrom": {"Al": [[6.67, 0.77, 7.45], [2.84, 3.97, 9.96], [10.58, 10.2, 9.13], [9.45, 10.74, 6.22], [6.97, 2.33, 1.62], [2.17, 9.17, 3.79], [7.8, 5.33, 1.55], [4.6, 4.14, 1.51], [3.32, 9.33, 0.83], [5.78, 6.64, 4.06], [8.69, 0.3, 1.8], [2.87, 9.78, 8.86]], "Ga": [[6.67, 9.07, 6.35], [2.7, 6.47, 1.47], [5.79, 6.1, 7.02], [8.56, 5.26, 5.27]], "In": [[1.84, 7.08, 9.28], [1.58, 1.88, 7.96], [9.69, 7.9, 6.93], [0.12, 8.79, 1.02], [0.95, 1.25, 0.48], [5.61, 7.38, 0.61], [3.37, 7.62, 5.99], [9.15, 2.56, 10.31], [8.12, 5.42, 9.2], [8.29, 8.28, 3.59], [0.25, 4.84, 7.64], [8.62, 2.97, 6.92], [3.77, 0.39, 5.88], [2.22, 4.12, 4.0], [5.64, 10.05, 3.45], [0.17, 4.97, 0.68], [9.71, 3.28, 3.19], [3.67, 1.34, 2.39], [0.15, 6.63, 3.96], [5.88, 10.84, 10.62], [5.97, 3.07, 4.71], [5.64, 3.22, 8.79]], "O": [[2.86, 0.25, 7.77], [7.83, 3.2, 8.87], [5.82, 1.16, 8.94], [7.67, 3.71, 0.75], [10.72, 2.84, 7.35], [6.74, 8.88, 10.45], [2.16, 8.55, 2.1], [4.54, 5.9, 1.72], [7.05, 6.47, 2.78], [5.48, 7.87, 6.97], [0.64, 7.01, 0.19], [6.35, 8.35, 4.47], [5.54, 1.22, 1.42], [4.53, 3.75, 10.6], [0.83, 2.5, 3.62], [7.28, 9.86, 8.13], [5.78, 10.69, 6.22], [2.03, 2.41, 9.95], [8.93, 5.1, 7.11], [3.98, 5.73, 6.97], [10.34, 4.76, 4.63], [5.97, 3.57, 2.6], [4.02, 3.68, 5.22], [10.56, 2.84, 1.08], [3.71, 9.47, 4.69], [9.31, 9.28, 9.93], [2.01, 1.58, 5.74], [10.0, 4.62, 9.72], [2.25, 4.89, 0.5], [10.36, 10.73, 1.41], [10.35, 0.7, 5.0], [3.55, 3.22, 7.85], [1.72, 0.02, 3.7], [10.59, 1.04, 9.54], [0.33, 6.89, 7.77], [1.43, 8.02, 4.92], [10.12, 8.08, 2.74], [4.08, 6.62, 4.31], [2.59, 0.16, 1.16], [8.38, 0.97, 6.99], [4.03, 9.95, 10.13], [8.45, 9.37, 5.69], [10.45, 9.88, 7.4], [4.86, 1.1, 4.1], [9.47, 5.19, 2.12], [1.58, 5.71, 2.8], [1.84, 4.57, 6.06], [7.86, 1.01, 0.37], [9.15, 7.02, 5.09], [1.28, 9.6, 9.8], [7.37, 6.3, 0.15], [8.3, 1.78, 2.74], [8.1, 3.47, 4.83], [3.29, 3.31, 2.38], [2.03, 5.06, 8.81], [8.16, 7.48, 8.41], [2.86, 8.3, 7.92], [6.27, 2.49, 6.73], [7.63, 9.99, 2.6], [6.14, 5.25, 8.55], [6.58, 5.62, 5.37], [3.39, 7.59, 0.06], [4.89, 9.17, 1.71]], "Si": [[7.87, 8.85, 9.27], [0.96, 1.17, 4.56], [3.35, 4.29, 6.61]]}}, "density": {"method": "The volume that VASP's r²SCAN+rVV10 gave after the learned potential's quench.", "known_error": "It was 4% from the measured density (root mean square) in 45 oxide glasses and dense films.", "g_per_cm3": 5.48}, "thermal_conductivity": {"method": "Calculated by the harmonic theory of Allen and Feldman, in r²SCAN+rVV10 without spin, by our plane-wave PAW DFT code. That relaxed the cell's atoms again at its volume, to 0.003 eV/Å, and found its force constants by perturbation theory, at 500 eV and Γ. They were interpolated to 4×4×4 wavevectors, with the long-ranged forces of the Born charges. A mode's diffusivity sums its couplings to the others by the heat flux, and we gave that sum's delta function a Gaussian's standard deviation of 1.2 meV, which is four spacings of the lower half of the modes. The modes have Bose–Einstein statistics, and the structure is frozen at every temperature. Anharmonicity, the long free paths of sound waves, any electrons' heat and a film's interfaces are left out.", "known_error": "It usually reads low, and it failed its check on films. For about 55 bulk oxide glasses at room temperature, it gave a median 0.8 of the measured value, and 0.65 to 1.1 for eight in ten. About a quarter of those were measured as diffusivities, which we multiplied by our own heat capacities. For 19 oxide and nitride films the median was 0.8 too, but that range was 0.5 to 1.6, and it predicted the changes between one laboratory's films no better than assuming none. In–Zn and In–Ga–Zn oxides read 0.45 to 0.75, and no oxide of Hf or Zr could be checked. Other temperatures are nearly unchecked, and the cold values can be much lower still, as Si₃N₄'s was at 100 K.", "at_300_k_w_per_m_k": 0.778, "along_x_y_and_z_at_300_k_w_per_m_k": [0.766, 0.807, 0.761], "by_temperature_w_per_m_k": {"100 K": 0.422, "150 K": 0.561, "200 K": 0.659, "250 K": 0.728, "300 K": 0.778, "400 K": 0.839, "500 K": 0.874, "600 K": 0.895}}, "dielectric_response": {"method": "Perturbation theory in r²SCAN+rVV10 by our DFT code, on a shifted 2×2×2 mesh, with the ions' part from the harmonic modes at Γ. One soft mode can dominate that part in a cell.", "known_error": "These weren't themselves checked against measurements. In 356 oxide cells both constants were a median 2% above those of a method in VASP, whose static constant erred by about 25% against measured oxides. That one was 1.6 to 1.8 times too high for five of nine films with much La or Zr, and only 0.4 to 0.6 of the four highest measured constants, those of Nb₂O₅, SrTa₂O₆, LaLuO₃ and a bismuth borate.", "electronic_dielectric_constant": 3.7, "static_dielectric_constant": 15.1, "mean_born_charges_e": {"Al": 2.77, "Ga": 2.92, "In": 3.26, "O": -2.01, "Si": 3.24}}, "run_times": ["r²SCAN+rVV10 relaxation, perturbation theory with a field and Allen–Feldman sums in our DFT code (104 atoms): 597 s on 16 vCPUs (AMD EPYC)."]}